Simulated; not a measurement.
{"formula": "RaMnP2O7", "space_group": "P-1", "property": "band gap and magnetic moments under pressure", "method": {"name": "r²SCAN+U (U = 1.7 eV on Mn), from cells of slightly less and more volume with the shape and atoms relaxed, at 0 K", "program": "dft", "known_error": "In our tests of r²SCAN on nine mostly stiff crystals without moments, the gap's dE/d ln V was on average 1.0 eV from the measured one and its dE/dP 7 meV per GPa, though a soft crystal's error per GPa can be many times that, and those tests say nothing of a magnet's slopes."}, "notes": ["The slopes leave out spin–orbit coupling, which can change them.", "The remaining notes are on the crystal's structure and ground state.", "Nearly all the compounds of Ra from which the hull is built are copies of like elements' compounds, so a missing competing phase is likelier than usual.", "In our tests on oxides of divalent Mn or Ni, the gap in r²SCAN with a U was mostly too narrow, by up to 1.8 eV.", "r²SCAN+U can choose the wrong magnetic order, or give one to a crystal that really has none."], "values": {"gap_slope_with_pressure_meV_per_GPa": 42.3, "gap_slope_with_log_volume_eV": -2.05, "least_direct_gap_slope_with_log_volume_eV": -2.18, "log_moment_slope_with_log_volume": 0.01, "hydrostatic_bulk_modulus_GPa": 48.5}, "structure": {"cell": {"a": 5.48, "b": 7.416, "c": 7.749, "alpha": 102.53, "beta": 91.03, "gamma": 93.05}, "sites": [["Ra", "2i", 0.2183, 0.2728, 0.4326], ["Mn", "2i", 0.2074, 0.116, 0.8983], ["P", "2i", 0.2853, 0.6843, 0.9033], ["P", "2i", 0.2861, 0.767, 0.2853], ["O", "2i", 0.0622, 0.8844, 0.2995], ["O", "2i", 0.0971, 0.8348, 0.9072], ["O", "2i", 0.2231, 0.514, 0.7646], ["O", "2i", 0.2656, 0.6277, 0.0932], ["O", "2i", 0.2835, 0.6499, 0.4222], ["O", "2i", 0.4572, 0.2281, 0.1033], ["O", "2i", 0.4774, 0.1125, 0.7056]], "relaxed_in": "r²SCAN+U (U = 1.7 eV on Mn)", "starting_structure": "a guess, made by putting other elements into another crystal's structure, with its cell estimated from like compounds, by learned potentials and a fit to DFT's volumes"}, "ground_state": {"method": "r²SCAN+U", "program": "dft", "energy_above_hull_meV_per_atom": 0, "band_gap_eV": 4.35, "band_gap_with_spin_orbit_eV": 4.35, "magnetic_order": "antiferromagnetic"}, "notes_on_the_results": {"notes": ["With 2% less and more volume (steps of 0.02 in ln V), and the shape and atoms relaxed, in the same magnetic order, the pressure changes by +1.06 and −0.88 GPa, which is a bulk modulus of 48.5 GPa. Each 1% of volume changes a by 0.09%, b by 0.73% and c by 0.21%, and the angles too.", "The r²SCAN+U gap changes by +40 meV when squeezed and by −42 meV when stretched, so dE/d ln V is −2.05 eV and dE/dP is 42.3 meV per GPa.", "The least direct gap changes by +43 meV when squeezed and by −44 meV when stretched, so its dE/d ln V is −2.18 eV and its dE/dP is 44.9 meV per GPa.", "The integral of the spin density's size, which is 0.45 μB per atom, changes by −0.02% when squeezed and by +0.02% when stretched, so d ln m/d ln V is 0.01."]}, "run_times": {"this_property": ["r²SCAN+U relaxation in a fixed cell, 11 runs (44 atoms, 64 k-points, spin-polarised): from 15 min (7 steps) to 36 min (8 steps) on 16 vCPUs (Intel Xeon), summing to 4.2 h.", "r²SCAN+U single point with band energies, 3 runs (44 atoms, 64 k-points, bands at 65 k-points, spin-polarised): 6.7 to 8.5 min each on 16 vCPUs (Intel Xeon), summing to 23 min.", "Together these used 73 vCPU-hours."]}}